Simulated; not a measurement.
{"formula": "ScAu8Ga2", "space_group": "C2/m", "property": "orbital make-up of the electronic states", "method": {"name": "r²SCAN, with Löwdin's projections of the states", "program": "our DFT code", "known_error": "In our tests on 61 crystals, our DFT code and VASP agreed within 0.05 eV on a centre and 1 point on a share nine times in ten, but another choice of orbitals often changes a share by 10 to 60% of itself, and typically moves a centre by 0.1 eV, or by 0.3 for an early metal's d and 0.7 for a metal's p."}, "notes": ["Our DFT code projects the states on free atoms' orbitals, made orthogonal by Löwdin's method, and our own script averages over energy, so counts and shares are approximate.", "A shell's centre is the mean energy of the middle 80% of its filled states, over all its element's atoms, and its marks are the means around their 10% and 90% points. Its count includes its share of the bonds, so a formally empty shell has one too.", "Energies are from the Fermi level, and states are counted down to −12 eV, or −17 for Sc 3d, Ga 4s and Ga 4p. A shell may have gaps between its marks, so its centre is a mean and needn't be a level. Weight in a distant band can pull a mark far out, and the centre too.", "Densities of states are of both spins, and are converged to about 5%, except beside narrow peaks and in dips. Those at the Fermi level are averaged over about 0.1 eV, so beside a steep edge they take in its tail.", "The rest of the states lies in shells that aren't named, such as most elements' outer s, or in no orbital, as between the atoms. Most metals' empty p shells aren't projected on, so their neighbours' counts and shares take in part of that weight.", "The d shell of Sc is wide enough to take in part of the neighbours' states, so its weight in the filled states and at the Fermi level can be too high.", "These states are calculated without spin–orbit coupling, which would split Au 5d."], "caution": "The crystal's structure or ground state is in some doubt; see the notes after the results.", "values": {"filled_shells": {"Sc 3d": {"electrons_per_atom": 1.9, "centre_eV": -3.09, "lower_mark_eV": -6.4, "upper_mark_eV": -0.4}, "Au 5d": {"electrons_per_atom": 9.7, "centre_eV": -4.9, "lower_mark_eV": -6.5, "upper_mark_eV": -3.1}, "Ga 4s": {"electrons_per_atom": 1.4, "centre_eV": -6.66, "lower_mark_eV": -9.8, "upper_mark_eV": -1.4}, "Ga 4p": {"electrons_per_atom": 2.3, "centre_eV": -4.25, "lower_mark_eV": -7.9, "upper_mark_eV": -0.7}}, "states_at_the_fermi_level_per_eV_per_atom": 0.19, "mean_states_per_eV_per_atom_in_ranges_from_the_fermi_level": {"−1.5 to 0 eV": 0.28, "−0.3 to 0 eV": 0.22, "0 to 0.3 eV": 0.22, "0 to 1.5 eV": 0.43}, "shares_at_the_fermi_level_percent": {"Ga 4p": 22, "Sc 3d": 20, "Au 5d": 16, "Ga 4s": 6, "the rest": 37}, "states_at_the_fermi_level_per_eV_per_atom_of_its_element": {"Sc 3d": 0.42, "Au 5d": 0.041, "Ga 4s": 0.059, "Ga 4p": 0.23}}, "structure": {"cell": {"a": 16.022, "b": 3.706, "c": 7.096, "beta": 109.54}, "sites": [["Sc", "2a", 0, 0, 0], ["Au", "4i", 0.1282, 0, 0.4181], ["Au", "4i", 0.155, 0, 0.8329], ["Au", "4i", 0.3515, 0, 0.8743], ["Au", "4i", 0.4872, 0, 0.2934], ["Ga", "4i", 0.2774, 0, 0.3301]], "relaxed_in": "r²SCAN", "starting_structure": "a calculated one from the Alexandria database"}, "ground_state": {"method": "r²SCAN", "program": "our DFT code", "energy_above_hull_meV_per_atom": 57, "magnetic_order": "none"}, "notes_on_the_results": {"notes": ["Within 1.5 eV of the Fermi level the density of states, per eV and atom and averaged over about 0.1 eV, is highest (0.64) at +1.15 eV. Within 1.5 eV of the Fermi level it is lowest (0.19) at +0.05 eV.", "The remaining notes are on the crystal's structure and ground state.", "The crystal's relaxation moved far from the starting structure."]}, "run_times": {"this_property": ["Our DFT code, r²SCAN single point with density of states (11 atoms, 600 k-points, 3,240-point k-mesh for the density of states): 2.2 min on 16 vCPUs (Intel Xeon)."]}}